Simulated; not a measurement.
{"formula": "CsMn2PuCl8", "space_group": "R-3", "property": "magnetic ground state among collinear orders", "method": {"name": "r²SCAN+U (U = 1.7 eV on Mn and 1 eV on Pu)", "program": "dft", "known_error": "On oxides and halides with a U in our tests, it told rightly whether a magnet has a net moment or is an antiferromagnet in 158 of 184, missed measured ordered moments by 0.3 μB on average, and gave an order to 10 of 11 that really have none."}, "notes": ["The moments are spins alone, and a site's is that within a sphere whose radius is about 0.4 of its atom's shortest bond.", "A label such as Cl1 counts that element's sites, in the structure's order.", "The values with spin–orbit coupling rest on a further run, with no atom moved and the spins started along c. All the others leave it out. A small change in an actinide's spin doesn't show that the coupling matters little.", "The moments on plutonium are the spins alone, without the orbital moment, which opposes the spin and is usually as large or larger. The real moments on plutonium, and their order, may be quite different, or they may vanish. With five 5f electrons plutonium's real moment is about 1 μB at most, and with six it is zero, so a larger spin here doesn't mean a larger real moment.", "In our tests on five chlorides and bromides, the gap in r²SCAN with a U was up to 1.5 eV too narrow.", "With spin–orbit coupling a gap in r²SCAN+U is usually too narrow, so it needn't be nearer the real one than the gap without."], "caution": "Some of these results are doubtful; see the notes after them.", "values": {"magnetic_order": "ferromagnetic", "kind_of_order_is_decided_in_this_method": false, "net_moment_μB_per_formula_unit": 15.0, "magnetisation_T": 0.48, "site_moments_μB": {"Mn": 4.27, "Pu": 4.75, "Cl1": 0.04}, "with_spin_orbit": {"sizes_of_spin_moments_μB": {"Mn": 4.27, "Pu": 4.59}, "net_spin_moment_μB_per_formula_unit": 14.85}, "without_it_on_the_same_k_points": {"sizes_of_spin_moments_μB": {"Mn": 4.27, "Pu": 4.75}, "net_spin_moment_μB_per_formula_unit": 15.0}, "list_of_orders": [{"order": "parallel spins", "energy_meV_per_magnetic_atom": 0}, {"order": "spins opposed in none of the Mn–Pu pairs at 4.53 Å, none at 4.55 Å and all of the Mn–Mn pairs at 6.07 Å", "energy_meV_per_magnetic_atom": 0.2}, {"order": "spins opposed in none of the Mn–Pu pairs at 4.53 Å, all at 4.55 Å and 1/3 of the Mn–Mn pairs at 6.07 Å", "energy_meV_per_magnetic_atom": 1.4}, {"order": "spins opposed in all of the Mn–Pu pairs at 4.53 Å, none at 4.55 Å and 1/3 of the Mn–Mn pairs at 6.07 Å", "energy_meV_per_magnetic_atom": 5.7}, {"order": "Mn opposed to Pu (spins opposed in all of the Mn–Pu pairs at 4.53 Å, all at 4.55 Å and none of the Mn–Mn pairs at 6.07 Å)", "energy_meV_per_magnetic_atom": 7.1}]}, "structure": {"cell": {"a": 6.616, "c": 28.803}, "sites": [["Cs", "3a", 0, 0, 0], ["Mn", "6c", 0, 0, 0.2515], ["Pu", "3b", 0, 0, 0.5], ["Cl", "6c", 0, 0, 0.3309], ["Cl", "18f", -0.01, 0.3352, 0.2221]], "relaxed_in": "r²SCAN+U (U = 1.7 eV on Mn and 1 eV on Pu)", "starting_structure": "a calculated one from the Alexandria database"}, "ground_state": {"method": "r²SCAN+U", "program": "dft", "energy_above_hull_meV_per_atom": 74}, "notes_on_the_results": {"notes": ["By their coarse meshes of k-points, the list's energies can be several meV off.", "The magnetic order is undecided, since the lowest states are too close to rank with confidence. One of them has opposed spins and no net moment, and the values are for another.", "This is the lowest state found from 20 collinear starts. The list's distances and energies, per Mn or Pu atom, are from rougher runs with fewer k-points, on the structure relaxed from parallel spins. With the full k-points, and relaxed only where that promised a gain, the best other state lies 0.1 meV per Mn or Pu atom higher. The list leaves out further states, from +1.4 up.", "An order of the f orbitals strains the crystal by up to 0.3%, which is averaged out in the structure that is given. Before that averaging, Pu has 6 Cl (4 at 2.74 and 2 at 2.76 Å).", "The electrons with a U may settle in several states, and this is the lowest that a search found in this cell. The orbitals with a U have less symmetry than the starting structure, and the atoms were free to follow. A run that starts from free atoms' orbitals, with high parallel spins, ends instead in another insulating state. That lies 3 meV per atom above the lowest state that a search of the orbitals finds, with both on a starting guess that a learned potential had relaxed and DFT hadn't."]}}